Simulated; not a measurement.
{"series": "Si(CH3)2(OCH(CH2N(CH3)2)(CH3))* → Si(CH3)(OCH(CH2N(CH3)2)(CH3))* + CH3*, on the clean faces of conductors", "what_changes": "the face", "about": "These values are gathered from the members' own records, and the series may have further members that aren't given here. A pair of members is compared in the methods that have both. The methods disagree on it if two put it in opposite orders, each by more than any stated margin, and it's otherwise too close to tell if one is within that margin. Signs are counted likewise. A percentage is null where the mean size is within the margin. Agreement between methods doesn't show that they're right.", "quantities": [{"quantity": "the reaction's energy, in eV", "methods_and_checks": ["Plane-wave PAW DFT. rev-vdW-DF2 made the structures and vibrations, from starts that learned potentials proposed, and r²SCAN+rVV10, optB88-vdW and RPBE are single points on those structures. optB88-vdW is close kin to rev-vdW-DF2, so their agreement shows little, and RPBE has no dispersion, so it binds large fragments too weakly. A star marks what is adsorbed. Each fragment is alone in its cell on a clean face, where a film that grows is crowded and rough. Energies are electronic, with no zero-point energy unless they say so. Against 9 binding energies of H, O and small molecules on Ru, Rh and Ir, derived from measurements, the mean absolute error was 0.33 eV (29% of the mean size) in rev-vdW-DF2, 0.49 (43%) in r²SCAN+rVV10, 0.33 (29%) in optB88-vdW and 0.29 (25%) in RPBE. In rev-vdW-DF2, all of them were too strong. RPBE's error is mostly that of NH₃ and two alkanes, which it binds too weakly or not at all. In rev-vdW-DF2, 7 differences between them of over 0.2 eV (0.61 on average) were 25% off, and 100% had the right sign. So rev-vdW-DF2 missed our pass mark (0.2 eV and 25%, with differences under 50% off and 85% right in sign). Trends between faces are barely tested. No measured case had a halogen, a precursor or a large ligand, or was on Mo or a compound."], "members": [{"member": "Cu(111)", "rev-vdW-DF2": 0.75, "r²SCAN+rVV10": 0.67, "optB88-vdW": 0.85, "RPBE": 0.79}, {"member": "Ni(111)", "rev-vdW-DF2": -0.12, "r²SCAN+rVV10": 0.02, "optB88-vdW": 0.02, "RPBE": 0.02}], "agreement": {"margin": 0.05, "all methods but RPBE": {"on_each_member's_sign": {"agree": 1, "disagree": 0, "too_close_to_tell": 1}, "on_each_pair's_order": {"agree": 1, "disagree": 0}}, "all methods": {"on_each_member's_sign": {"agree": 1, "disagree": 0, "too_close_to_tell": 1}, "on_each_pair's_order": {"agree": 1, "disagree": 0}}, "r²SCAN+rVV10 against rev-vdW-DF2": {"on_each_member's_sign": {"agree": 1, "disagree": 0, "too_close_to_tell": 1}, "on_each_pair's_order": {"agree": 1, "disagree": 0}, "mean_difference": 0.03, "mean_absolute_difference_as_percent_of_the_mean_size": 25.3, "mean_absolute_difference_in_changes_between_members_as_percent_of_their_mean_size": 25.3}, "optB88-vdW against rev-vdW-DF2": {"on_each_member's_sign": {"agree": 1, "disagree": 0, "too_close_to_tell": 1}, "on_each_pair's_order": {"agree": 1, "disagree": 0}, "mean_difference": 0.12, "mean_absolute_difference_as_percent_of_the_mean_size": 27.6, "mean_absolute_difference_in_changes_between_members_as_percent_of_their_mean_size": 4.6}, "RPBE against rev-vdW-DF2": {"on_each_member's_sign": {"agree": 1, "disagree": 0, "too_close_to_tell": 1}, "on_each_pair's_order": {"agree": 1, "disagree": 0}, "mean_difference": 0.09, "mean_absolute_difference_as_percent_of_the_mean_size": 20.7, "mean_absolute_difference_in_changes_between_members_as_percent_of_their_mean_size": 11.5}}}, {"quantity": "the barrier, as the rise from the reactants to the highest of them, the top and the products, in eV", "methods_and_checks": ["Plane-wave PAW DFT. rev-vdW-DF2 made the structures and vibrations, from starts that learned potentials proposed, and r²SCAN+rVV10, optB88-vdW and RPBE are single points on those structures. optB88-vdW is close kin to rev-vdW-DF2, so their agreement shows little, and RPBE has no dispersion, so it binds large fragments too weakly. A star marks what is adsorbed. Each fragment is alone in its cell on a clean face, where a film that grows is crowded and rough. Energies are electronic, with no zero-point energy unless they say so. Against 15 barriers of small molecules on Ru, Rh, Ir and NiAl, derived from measurements (three are those of functionals that match molecular beams, one of them RPBE), the mean absolute error was 0.41 eV (46% of the mean size) in rev-vdW-DF2, 0.50 (55%) in r²SCAN+rVV10, 0.35 (39%) in optB88-vdW and 0.16 (18%) in RPBE. On average rev-vdW-DF2 put the 7 from the gas 0.56 eV (77%) too low, the 5 splittings on the surface 0.29 eV (31%) too low and the 3 recombinations 0.28 eV (22%) too high. In rev-vdW-DF2, 29 differences between them of over 0.2 eV (0.87 on average) were 58% off, and 86% had the right sign. So rev-vdW-DF2 missed our pass mark (0.2 eV and 25%, with differences under 50% off and 85% right in sign). RPBE met it. Trends between faces are barely tested. No measured case had a halogen, a precursor or a large ligand, or was on Mo or a silicide."], "members": [{"member": "Cu(111)", "rev-vdW-DF2": 1.09, "r²SCAN+rVV10": 1.11, "optB88-vdW": 1.17, "RPBE": 1.11}, {"member": "Ni(111)", "rev-vdW-DF2": 0.53, "r²SCAN+rVV10": 0.53, "optB88-vdW": 0.63, "RPBE": 0.7}], "agreement": {"margin": 0.05, "all methods but RPBE": {"on_each_member's_sign": {"agree": 2, "disagree": 0}, "on_each_pair's_order": {"agree": 1, "disagree": 0}}, "all methods": {"on_each_member's_sign": {"agree": 2, "disagree": 0}, "on_each_pair's_order": {"agree": 1, "disagree": 0}}, "r²SCAN+rVV10 against rev-vdW-DF2": {"on_each_member's_sign": {"agree": 2, "disagree": 0}, "on_each_pair's_order": {"agree": 1, "disagree": 0}, "mean_difference": 0.01, "mean_absolute_difference_as_percent_of_the_mean_size": 1.2, "mean_absolute_difference_in_changes_between_members_as_percent_of_their_mean_size": 3.6}, "optB88-vdW against rev-vdW-DF2": {"on_each_member's_sign": {"agree": 2, "disagree": 0}, "on_each_pair's_order": {"agree": 1, "disagree": 0}, "mean_difference": 0.09, "mean_absolute_difference_as_percent_of_the_mean_size": 11.1, "mean_absolute_difference_in_changes_between_members_as_percent_of_their_mean_size": 3.6}, "RPBE against rev-vdW-DF2": {"on_each_member's_sign": {"agree": 2, "disagree": 0}, "on_each_pair's_order": {"agree": 1, "disagree": 0}, "mean_difference": 0.095, "mean_absolute_difference_as_percent_of_the_mean_size": 11.7, "mean_absolute_difference_in_changes_between_members_as_percent_of_their_mean_size": 26.8}}}]}